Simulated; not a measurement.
{"formula": "Ba2CdNpS5", "space_group": "Cmc2_1", "property": "band gap", "method": {"name": "HSE06, without phonons or spin–orbit coupling", "program": "dft", "known_error": "We have no test on such magnets, and in our tests on four magnetic dioxides of actinides HSE06 missed the measured gap by 0.3 eV on average."}, "notes": ["The least direct gap is taken within one spin.", "Spin–orbit coupling, which is left out, splits a partly filled f shell, and may change this gap markedly.", "Coordinates of k are in the reciprocal axes of the conventional cell.", "The remaining notes are on the crystal's structure and ground state.", "A partly filled 5f shell has several states in r²SCAN, and a calculation can end in one that is up to 0.1 eV per atom above the lowest, with another gap and another ranking of the magnetic orders.", "The ground state's moments on neptunium are the spins alone, without the orbital moments that spin–orbit coupling brings. The real moments on neptunium, and their order, may be quite different, or they may vanish.", "r²SCAN puts the filled 5f levels of neptunium too high and the empty ones too low, so the real gap may be much wider than r²SCAN's.", "r²SCAN+rVV10 can choose the wrong magnetic order, or give one to a crystal that really has none."], "caution": "The crystal's structure or ground state is in some doubt; see the notes after the results.", "values": {"band_gap_eV": 2.25, "gap_type": "indirect", "valence_top_at": "Γ", "conduction_bottom_at": "zone-boundary point k = (0.5, 0.5, 0)", "least_direct_gap_eV": 2.33, "least_direct_gap_at": "zone-boundary point k = (0.5, 0.5, 0)", "band_gap_with_spin_orbit_eV": null}, "structure": {"cell": {"a": 4.178, "b": 17.809, "c": 12.864}, "sites": [["Ba", "4a", 0, 0.109, 0], ["Ba", "4a", 0, 0.1285, 0.376], ["Cd", "4a", 0, 0.457, 0.2366], ["Np", "4a", 0, 0.2076, 0.6721], ["S", "4a", 0, 0.0579, 0.6299], ["S", "4a", 0, 0.2862, 0.035], ["S", "4a", 0, 0.3076, 0.3117], ["S", "4a", 0, 0.3549, 0.6844], ["S", "4a", 0, 0.4955, 0.9144]], "relaxed_in": "r²SCAN+rVV10", "starting_structure": "a calculated one from the Alexandria database"}, "ground_state": {"method": "r²SCAN+rVV10", "program": "dft", "energy_above_hull_meV_per_atom": 0, "band_gap_eV": 1.09, "band_gap_with_spin_orbit_eV": 0.99, "magnetic_order": "ferromagnetic", "kind_of_order_is_decided_in_this_method": false}, "notes_on_the_results": {"notes": ["Both edges belong to the majority spin.", "HSE06 with spin–orbit coupling isn't set up here for magnets. The change that the coupling makes in r²SCAN+rVV10 would leave a gap of 2.15 eV, but what it does to this partly filled shell there needn't hold in HSE06.", "The remaining notes are on the crystal's structure and ground state.", "The magnetic order is undecided, since the lowest states are too close to rank with confidence.", "The gap depends on the order: in r²SCAN+rVV10 and on the same k-points, another state, with opposed spins and no net moment, has a gap that is 0.08 eV wider."]}, "run_times": {"this_property": ["HSE06 single point with band energies (18 atoms, 20 k-points, bands at 5 k-points, spin-polarised): 18 min on 16 vCPUs (Intel Xeon).", "HSE06 single point with band energies (18 atoms, 20 k-points, bands at 5 k-points, spin-polarised): 6.6 min on 32 vCPUs (Intel Xeon).", "PBEsol+U single point, 2 runs (18 atoms, 10 k-points, spin-polarised): 76 to 77 s each on 4 vCPUs (Intel Xeon).", "PBEsol+U search for the lowest filling of the orbitals (18 atoms, 10 k-points, spin-polarised, light settings): 9.9 min on 4 vCPUs (Intel Xeon).", "Together these used 9.2 vCPU-hours."]}}